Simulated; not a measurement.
{"material": "amorphous SiO₂/largely crystalline HfO₂ with an oxide layer of 75% Mg and 25% Y", "family": "dipole layers between amorphous silica and largely crystalline hafnia", "design": {"dopant": "Mg", "codopant": "Y", "share": 25}, "added_cations_1e14_per_cm2": {"Mg": 5.44, "Y": 1.81}, "method": "Learned potentials made this structure. NEP89 quenched the two films, and PET-MAD relaxed them, and then, with every mass set to 25 u, melted the middle of the stack at 5000 K, held it at 3200 K for 4.5 ps, cooled it to 1400 K in 9 ps and then to 100 K, and relaxed it. r²SCAN at 500 eV (PAW, Γ point, dipole correction) then relaxed it for up to 12 steps, towards 0.12 eV/Å. Atoms tagged 0 stayed where the potentials put them, and those tagged 2 moved as one body. The undoped stacks' and crystalline oxides' values were calculated beforehand in the DFT code, with the same PAW files. A threshold shift is the vacuum step of a blank, which is the same stack with a layer of HfO₂, less this stack's.", "check_against_measurements": "This method missed its check: for six elements, differences between mean shifts were 0.32 V off, where 0.25 was allowed and predicting no change gives 0.44. That supports a large change's direction, and not its size. The other quantities are unchecked. Measured with Y alone, in other stacks: −0.14 V for 0.1 nm of its oxide, and −0.22 V for 0.7 nm (Zheng et al., IEEE Transactions on Electron Devices, 2022).", "limits": "There is no silicon channel, gate metal or fixed charge, and the layer was put at the interface by hand. The potentials have no explicit long-range electrostatics. PET-MAD's energies favour large dipoles more than r²SCAN's do, so it probably exaggerates differences between layers. The slab's free faces can set its gap. The melt's height is fixed by an assumed volume for each oxide, which the added thickness mostly repeats.", "note": "This is one small glass. Its step scatters from glass to glass by 0.6 to 1.2 V, depending on the layer, so only the mean of many is a prediction. A state's shares are as the DFT code divides it among the atoms, and another division would give other shares.", "zero_of_the_shifts": "The blank only adds HfO₂ to HfO₂, which should shift nothing, yet its vacuum step lies 0.26 ± 0.05 V from that of the stack with no layer, for an unknown cause. So the zero of these shifts is unsure by about that much, and those from the blank were mostly more negative than the measured ones.", "threshold_shift_of_all_cells_V": {"mean": -0.3, "standard_error": 0.068, "cells": 128, "mean_from_the_stack_with_no_layer": -0.035}, "r2SCAN": {"vacuum_step_hafnia_less_silica_eV": -0.431, "slab_gap_eV": 4.356, "highest_filled_state_shares": {"O": 0.95, "Si": 0.0, "Hf": 0.04, "Y": 0.0, "Mg": 0.0}, "lowest_empty_state_shares": {"O": 0.67, "Si": 0.17, "Hf": 0.04, "Y": 0.03, "Mg": 0.09}, "threshold_shift_V": -1.196, "largest_force_left_eV_per_angstrom": 0.089, "dopants": {"Mg": {"effective_coordination_number": 3.98, "oxygen_bond_angstrom": 2.005, "share_of_its_oxygens_on_Si": 0.52, "share_of_its_oxygens_on_Hf": 0.67}, "Y": {"effective_coordination_number": 5.62, "oxygen_bond_angstrom": 2.312, "share_of_its_oxygens_on_Si": 0.18, "share_of_its_oxygens_on_Hf": 0.91}}, "Si_O_Si_bridges": 43, "oxygens_on_one_Si": 10, "O_O_bonds": 0}, "structure_from_the_learned_potentials": {"cell_angstrom": [10.5, 10.5, 28.0], "elements": "O O O Si O Si Si Si O O O O O O Si O Si Si O O O O O O Si O Si O O Si Si Si O Si O O O Si Si O O O O O O O O Si O O O Si O Si O O O O O O Si O Si O Si O Si O Si O Si O O O O O O O Hf O O O O O O Hf Hf Hf O Hf O Hf O O Hf O O O O O O O O O O Hf O O Hf O O O O Hf O Hf Hf O O O O Hf O Hf O O Hf O O O Hf Hf O O Hf Hf Hf Hf O Hf Hf O O Hf O Y Mg Mg O O O Mg O O O O Mg Y Mg Mg O", "tags": "10100011111111100111100011000101010111110011101110101110000000100111000011211211212212221111122212121121122211221111222221211221111121222221222111111111111111111", "positions_angstrom": [[5.248, 7.079, 13.631], [4.009, 0.845, 5.597], [0.545, 1.317, 12.594], [4.506, 9.771, 5.712], [3.148, 3.468, 6.064], [2.521, 4.906, 6.661], [3.389, 5.058, 9.615], [9.293, 2.126, 9.58], [3.472, 8.076, 11.716], [9.079, 6.995, 12.606], [9.609, 5.208, 14.673], [9.16, 0.873, 10.597], [0.909, 4.316, 12.236], [2.536, 6.183, 10.392], [4.264, 0.408, 12.055], [4.399, 2.02, 7.957], [7.486, 9.611, 5.903], [5.003, 1.227, 9.36], [2.872, 0.072, 12.849], [3.873, 0.763, 10.512], [6.036, 7.382, 11.221], [7.993, 0.663, 5.762], [10.472, 0.589, 6.146], [8.596, 8.468, 5.489], [5.002, 8.016, 12.328], [7.57, 5.827, 9.761], [9.773, 7.464, 6.045], [3.448, 8.718, 5.001], [9.188, 4.302, 8.174], [1.824, 1.057, 13.628], [3.411, 1.947, 6.66], [8.813, 4.807, 9.65], [0.634, 7.739, 5.155], [0.887, 4.036, 10.654], [2.069, 1.305, 7.318], [9.54, 9.626, 12.447], [0.882, 7.685, 11.969], [9.608, 0.72, 12.154], [9.757, 8.176, 11.758], [8.371, 3.351, 10.316], [2.666, 6.396, 5.953], [0.243, 10.16, 8.542], [9.549, 8.302, 10.149], [2.472, 3.824, 10.148], [10.284, 5.244, 10.209], [9.349, 5.873, 5.972], [5.759, 10.22, 9.311], [2.164, 7.632, 10.916], [1.591, 8.342, 9.59], [8.902, 1.745, 8.04], [6.018, 2.23, 10.017], [9.834, 4.478, 6.686], [4.957, 5.249, 10.039], [7.835, 2.269, 14.313], [0.283, 2.714, 9.885], [1.863, 9.152, 6.841], [10.144, 7.732, 7.622], [6.03, 9.548, 5.13], [9.42, 3.087, 5.88], [0.948, 4.583, 6.835], [9.185, 1.55, 6.44], [3.348, 5.159, 8.018], [6.064, 6.45, 9.907], [7.209, 9.273, 7.466], [2.166, 7.961, 5.726], [5.272, 9.633, 12.423], [0.11, 8.593, 8.939], [2.276, 5.858, 14.108], [1.078, 0.036, 7.202], [4.611, 9.432, 7.31], [5.838, 8.989, 8.264], [5.655, 7.423, 8.653], [0.33, 2.802, 17.127], [5.064, 6.183, 17.236], [1.637, 4.352, 22.947], [7.657, 5.423, 16.392], [8.252, 8.083, 18.166], [4.076, 0.843, 22.997], [9.414, 4.381, 16.635], [10.4, 6.071, 17.265], [1.672, 2.605, 20.99], [4.189, 0.899, 15.638], [1.636, 0.852, 22.943], [6.888, 7.846, 22.948], [0.828, 0.861, 19.266], [5.513, 4.346, 21.474], [0.265, 4.348, 21.471], [8.182, 6.095, 22.571], [0.439, 4.348, 19.429], [7.137, 2.527, 18.879], [3.354, 2.378, 18.104], [1.25, 6.119, 18.786], [8.35, 4.007, 18.385], [4.078, 4.345, 22.998], [5.513, 0.844, 21.475], [9.326, 0.848, 22.999], [8.885, 10.169, 16.177], [1.674, 9.596, 20.989], [8.195, 0.856, 18.726], [9.329, 4.347, 22.997], [5.922, 9.674, 17.201], [8.962, 2.6, 15.392], [9.645, 2.6, 21.181], [0.673, 9.322, 17.116], [3.35, 9.936, 18.138], [8.18, 9.594, 22.573], [9.65, 9.6, 21.184], [4.397, 2.594, 21.184], [7.175, 9.639, 18.874], [2.614, 4.765, 18.086], [6.923, 6.097, 20.988], [9.648, 6.097, 21.178], [0.328, 7.875, 19.421], [4.906, 2.351, 14.62], [5.767, 7.958, 19.287], [0.392, 6.334, 13.727], [8.179, 2.597, 22.574], [4.398, 9.594, 21.181], [6.924, 9.591, 20.99], [6.888, 4.349, 22.944], [1.638, 7.845, 22.941], [4.598, 0.882, 17.574], [1.674, 6.093, 20.985], [9.44, 8.308, 16.465], [3.481, 8.073, 15.879], [4.398, 6.094, 21.181], [0.262, 0.85, 21.474], [5.853, 2.573, 17.224], [5.694, 0.828, 19.353], [5.686, 4.29, 19.23], [1.538, 9.444, 18.88], [1.476, 2.748, 18.741], [9.33, 7.845, 22.994], [6.716, 1.22, 14.857], [0.265, 7.846, 21.469], [5.516, 7.844, 21.474], [2.929, 6.094, 22.57], [2.928, 2.596, 22.572], [4.078, 7.844, 22.998], [4.452, 4.214, 17.536], [2.93, 9.593, 22.572], [6.922, 2.595, 20.991], [6.885, 0.845, 22.944], [4.347, 8.075, 17.674], [7.814, 8.021, 15.217], [7.08, 6.082, 18.527], [3.946, 6.366, 15.024], [1.84, 9.089, 15.524], [5.056, 1.72, 12.66], [2.734, 2.384, 13.911], [8.414, 1.57, 12.903], [10.224, 1.086, 16.226], [6.901, 3.482, 13.691], [4.381, 4.183, 15.406], [2.724, 7.564, 18.682], [0.333, 7.875, 14.909], [2.361, 4.117, 13.434], [7.495, 6.13, 14.362], [7.074, 9.869, 15.516], [6.759, 2.536, 11.711], [1.217, 0.403, 14.954]]}, "structure_after_r2SCAN": {"cell_angstrom": [10.5, 10.5, 28.0], "elements": "O O O Si O Si Si Si O O O O O O Si O Si Si O O O O O O Si O Si O O Si Si Si O Si O O O Si Si O O O O O O O O Si O O O Si O Si O O O O O O Si O Si O Si O Si O Si O Si O O O O O O O Hf O O O O O O Hf Hf Hf O Hf O Hf O O Hf O O O O O O O O O O Hf O O Hf O O O O Hf O Hf Hf O O O O Hf O Hf O O Hf O O O Hf Hf O O Hf Hf Hf Hf O Hf Hf O O Hf O Y Mg Mg O O O Mg O O O O Mg Y Mg Mg O", "tags": "10100011111111100111100011000101010111110011101110101110000000100111000011211211212212221111122212121121122211221111222221211221111121222221222111111111111111111", "positions_angstrom": [[5.097, 7.021, 13.549], [4.009, 0.845, 5.597], [0.381, 1.29, 12.422], [4.506, 9.771, 5.712], [3.148, 3.468, 6.064], [2.521, 4.906, 6.661], [3.329, 5.018, 9.619], [9.25, 2.099, 9.587], [3.384, 7.999, 11.64], [8.918, 6.923, 12.446], [9.379, 5.095, 14.493], [9.017, 0.806, 10.519], [0.964, 4.311, 12.29], [2.399, 6.118, 10.343], [4.11, 0.345, 11.958], [4.399, 2.02, 7.957], [7.486, 9.611, 5.903], [4.963, 1.201, 9.333], [2.681, 0.001, 12.68], [3.788, 0.68, 10.395], [6.0, 7.365, 11.213], [7.993, 0.663, 5.762], [10.472, 0.589, 6.146], [8.596, 8.468, 5.489], [4.895, 7.978, 12.265], [7.522, 5.784, 9.76], [9.773, 7.464, 6.045], [3.448, 8.718, 5.001], [9.188, 4.302, 8.174], [1.647, 1.016, 13.452], [3.411, 1.947, 6.66], [8.779, 4.768, 9.66], [0.634, 7.739, 5.155], [0.872, 3.982, 10.715], [2.069, 1.305, 7.318], [9.387, 9.572, 12.401], [0.762, 7.647, 11.911], [9.444, 0.658, 12.076], [9.634, 8.137, 11.695], [8.308, 3.315, 10.29], [2.666, 6.396, 5.953], [0.243, 10.16, 8.542], [9.472, 8.305, 10.088], [2.428, 3.765, 10.116], [10.23, 5.176, 10.285], [9.349, 5.873, 5.972], [5.768, 10.217, 9.307], [2.055, 7.569, 10.879], [1.545, 8.322, 9.559], [8.902, 1.745, 8.04], [5.94, 2.242, 9.974], [9.834, 4.478, 6.686], [4.888, 5.264, 10.061], [7.613, 2.201, 14.201], [0.231, 2.668, 9.947], [1.863, 9.152, 6.841], [10.144, 7.732, 7.622], [6.03, 9.548, 5.13], [9.42, 3.087, 5.88], [0.948, 4.583, 6.835], [9.185, 1.55, 6.44], [3.348, 5.159, 8.018], [6.027, 6.43, 9.898], [7.209, 9.273, 7.466], [2.166, 7.961, 5.726], [5.132, 9.591, 12.377], [0.071, 8.602, 8.929], [2.045, 5.943, 14.166], [1.078, 0.036, 7.202], [4.611, 9.432, 7.31], [5.838, 8.989, 8.264], [5.655, 7.423, 8.653], [0.091, 2.811, 16.864], [4.704, 6.194, 16.911], [1.291, 4.374, 22.655], [7.363, 5.385, 16.151], [7.924, 8.056, 17.933], [3.73, 0.865, 22.705], [9.137, 4.355, 16.454], [10.067, 6.113, 17.018], [1.326, 2.628, 20.699], [3.941, 0.785, 15.386], [1.29, 0.874, 22.652], [6.543, 7.869, 22.656], [0.494, 0.883, 18.969], [5.168, 4.368, 21.182], [-0.08, 4.371, 21.18], [7.836, 6.117, 22.28], [0.092, 4.366, 19.132], [6.787, 2.534, 18.591], [3.044, 2.386, 17.801], [0.924, 6.141, 18.525], [8.01, 4.015, 18.172], [3.733, 4.367, 22.706], [5.167, 0.866, 21.183], [8.981, 0.87, 22.708], [8.56, 10.124, 16.003], [1.328, 9.619, 20.698], [7.869, 0.89, 18.45], [8.984, 4.369, 22.706], [5.621, 9.665, 16.96], [8.675, 2.546, 15.32], [9.299, 2.622, 20.89], [0.371, 9.367, 16.84], [3.051, 9.954, 17.952], [7.834, 9.617, 22.281], [9.304, 9.622, 20.892], [4.051, 2.617, 20.892], [6.889, 9.647, 18.594], [2.286, 4.766, 17.835], [6.578, 6.12, 20.697], [9.302, 6.12, 20.886], [-0.008, 7.901, 19.129], [4.694, 2.283, 14.481], [5.447, 7.958, 19.013], [0.198, 6.219, 13.592], [7.833, 2.619, 22.283], [4.053, 9.616, 20.89], [6.579, 9.614, 20.699], [6.542, 4.371, 22.653], [1.292, 7.868, 22.649], [4.276, 0.866, 17.318], [1.329, 6.116, 20.694], [9.158, 8.263, 16.243], [3.243, 8.193, 15.637], [4.053, 6.117, 20.89], [-0.083, 0.873, 21.182], [5.509, 2.586, 16.865], [5.379, 0.862, 19.066], [5.33, 4.292, 18.924], [1.213, 9.466, 18.605], [1.185, 2.775, 18.488], [8.984, 7.867, 22.702], [6.49, 1.144, 14.681], [-0.08, 7.868, 21.178], [5.171, 7.866, 21.183], [2.584, 6.116, 22.278], [2.583, 2.619, 22.281], [3.733, 7.866, 22.706], [4.104, 4.216, 17.259], [2.584, 9.616, 22.28], [6.576, 2.618, 20.7], [6.54, 0.868, 22.653], [4.033, 8.112, 17.444], [7.57, 7.967, 14.983], [6.755, 6.084, 18.251], [3.768, 6.449, 14.931], [1.536, 9.046, 15.252], [4.89, 1.658, 12.542], [2.572, 2.309, 13.73], [8.254, 1.513, 12.818], [9.971, 0.991, 16.096], [6.716, 3.432, 13.553], [3.976, 4.148, 15.109], [2.384, 7.578, 18.387], [0.03, 7.821, 14.704], [2.316, 4.139, 13.736], [7.278, 6.071, 14.125], [6.782, 9.786, 15.275], [6.631, 2.504, 11.665], [0.978, 0.382, 14.757]]}, "run_times": ["melt and quench of 2 cells with the learned potential PET-MAD, 64 runs (161 atoms): 2,203 to 5,291 s each on 4 vCPUs (AMD EPYC, Intel Xeon).", "r²SCAN relaxation, 128 runs (161 atoms): 107 to 1,640 s each on 16 vCPUs (AMD EPYC, Intel Xeon).", "HSE06 single point, 4 runs (161 atoms): 355 to 599 s each on 16 vCPUs (AMD EPYC)."]}